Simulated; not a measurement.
{"formula": "EuB2C2", "space_group": "I4/mcm", "property": "relaxed structure and formation energy", "method": {"name": "r²SCAN", "program": "dft", "known_error": "On alloys and other crystals with few anions or none in our tests, it missed measured formation enthalpies by 0.05 eV per atom and volumes by 1.5% on average. Its competing phases and elements may have used any of our builds. Put on one zero, their energies agreed within 0.13 meV per atom in nine of ten, but about one magnetic run in fifty ended in another state."}, "notes": ["A learned potential took the relaxation's first steps, and DFT finished it. No distortion of lower symmetry was looked for, except any that an order of spins or orbitals brings, so the crystal may be unstable against one.", "The hull is built from a list of measured and predicted phases of these elements, in the same method. Most of those were relaxed by a learned potential and then loosely by DFT, which in a few left the potential's cell as it was.", "r²SCAN puts Eu's filled 4f levels too high, which narrows the gap of a compound of divalent Eu or closes it, and its volume can be 5% too small. It also binds trivalent Eu too weakly, by about 0.6 eV for each Eu atom beyond its usual error, in our test against measurement.", "r²SCAN can choose the wrong magnetic order in a metal."], "caution": "Some of these results are doubtful; see the notes after them.", "values": {"formation_energy_eV_per_atom": -0.458, "energy_above_hull_meV_per_atom": 0, "cohesive_energy_eV_per_atom": 6.42, "band_gap_eV": 0.0, "states_at_fermi_level_per_eV_per_atom": 0.21, "unenhanced_sommerfeld_coefficient_mJ_per_K2_per_mol_of_atoms": 0.5, "density_g_per_cm3": 5.9, "volume_Å3_per_atom": 11.13, "magnetic_order": "antiferromagnetic", "kind_of_order_is_decided_in_this_method": true, "net_moment_μB_per_formula_unit": 0.0, "dimensions_of_bonding": 3, "is_polar": false, "nearest_neighbours_Å": {"B–C": 1.53, "Eu–C": 2.79}, "neighbours": {"Eu": "8 C at 2.79 Å and 8 B at 2.84 Å", "B": "3 C (1 at 1.53 and 2 at 1.61 Å), 1 B at 2.11 Å and 4 Eu at 2.84 Å", "C": "3 B (1 at 1.53 and 2 at 1.61 Å) and 4 Eu at 2.79 Å"}, "shortest_distances_of_other_pairs_Å": {"Eu–Eu": 3.8}, "lowest_mixture_of_other_formulas": [{"formula": "EuB6", "space_group": "Pm-3m", "share_of_atoms": 0.467, "formation_energy_eV_per_atom": -0.55, "structure_is_from": "the Materials Project"}, {"formula": "EuC6", "space_group": "P6_3/mmc", "share_of_atoms": 0.311, "formation_energy_eV_per_atom": -0.109, "structure_is_from": "the Materials Project"}, {"formula": "Eu2C3", "space_group": "C2/m", "share_of_atoms": 0.222, "formation_energy_eV_per_atom": -0.266, "structure_is_from": "our own calculations"}], "energy_above_that_mixture_meV_per_atom": -108}, "structure": {"cell": {"a": 5.375, "c": 7.706}, "sites": [["Eu", "4a", 0, 0, 0.25], ["B", "8h", 0.1385, 0.6385, 0], ["C", "8h", 0.3399, 0.8399, 0]], "relaxed_in": "r²SCAN", "before_relaxation": {"source": "a calculated one from the Open Quantum Materials Database", "space_group": "I4/mcm", "cell": {"a": 5.374, "c": 7.687}, "sites": [["Eu", "4a", 0, 0, 0.25], ["B", "8h", 0.1387, 0.6387, 0], ["C", "8h", 0.3407, 0.8407, 0]]}}, "notes_on_the_results": {"notes": ["The states at the Fermi level are averaged over about 0.1 eV. Its bands overlap so little that this average may be what gives it most of them, so they and the Sommerfeld coefficient are only rough.", "Through its 8 C, Eu shares faces with 2 Eu, edges with 4 Eu and 8 B, and corners with 8 Eu and 8 B. Through its 3 C, B shares edges with 4 Eu and 1 B, and corners with 4 Eu and 4 B (B–C–B 139°).", "The formation energy is relative to distorted bcc Eu (antiferromagnetic in r²SCAN), α-rhombohedral B and graphite.", "Another structure of this formula, one built by analogy with a form of LaB₂C₂, in space group P4/mbm, lies 6 meV per atom above the crystal.", "The relaxed crystal is itself among the listed phases, one built by analogy with a form of CaB₂C₂.", "It has no gap, as the valence and conduction bands overlap, by at least 0.13 eV."]}, "run_times": {"relaxation_and_ground_state": ["The learned potential PET-OMat, first guess at the structure, which DFT may not use (10 atoms): 10 s on 4 vCPUs (Intel Xeon).", "r²SCAN single point, 7 runs (10 atoms, spin-polarised): from 9 s (75 k-points) to 34 s (784 k-points) on 4 vCPUs (Intel Xeon), summing to 2.3 min.", "r²SCAN single point, 6 runs (20 atoms, spin-polarised): from 9 s (200 k-points, light settings) to 32 s (256 k-points, light settings) on 16 vCPUs, summing to 1.7 min.", "r²SCAN relaxation, 2 runs (spin-polarised, 6 steps): 10 s (10 atoms, 7×7×7 k-mesh) and 15 s (20 atoms, 392 k-points) on 16 vCPUs (Intel Xeon).", "r²SCAN single point with band energies, 3 runs (20 atoms, 392 k-points, spin-polarised): from 10 s (bands at 9 k-points) to 41 s (bands at 334 k-points) on 16 vCPUs, summing to 77 s.", "Together these used 64 vCPU-minutes."]}}